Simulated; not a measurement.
{"formula": "Y2AlSiC", "space_group": "P2_1/m", "property": "relaxed structure and formation energy", "method": {"name": "r²SCAN", "program": "dft", "known_error": "On alloys and other crystals with few anions or none in our tests, it missed measured formation enthalpies by 0.05 eV per atom and volumes by 1.5% on average. Its competing phases and elements may have used any of our builds. Put on one zero, their energies agreed within 0.13 meV per atom in nine of ten, but about one magnetic run in fifty ended in another state."}, "notes": ["A learned potential took the relaxation's first steps, and DFT finished it. No distortion of lower symmetry was looked for, except any that an order of spins or orbitals brings, so the crystal may be unstable against one.", "The hull is built from a list of measured and predicted phases of these elements, in the same method. Most of those were relaxed by a learned potential and then loosely by DFT, which in a few left the potential's cell as it was.", "In our tests the cohesive energies of 22 transition metals missed by 0.4 eV per atom on average, and a compound carries its elements' errors in proportion.", "The states at the Fermi level are averaged over about 0.1 eV.", "A label such as Y1 counts that element's sites, in the structure's order.", "Our list of phases has no other structure of this formula, so none was compared."], "values": {"formation_energy_eV_per_atom": -0.606, "energy_above_hull_meV_per_atom": 63, "cohesive_energy_eV_per_atom": 5.43, "band_gap_eV": 0.0, "states_at_fermi_level_per_eV_per_atom": 0.34, "unenhanced_sommerfeld_coefficient_mJ_per_K2_per_mol_of_atoms": 0.79, "density_g_per_cm3": 4.15, "volume_Å3_per_atom": 19.61, "magnetic_order": "none", "dimensions_of_bonding": 3, "is_polar": false, "nearest_neighbours_Å": {"Al–C": 1.93, "Y–C": 2.37, "Al–Si": 2.42}, "neighbours": {"Y1": "2 C at 2.55 Å (98° apart), 3 Si (1 at 3.01 and 2 at 3.09 Å), 3 Al (2 at 3.12 and 1 at 3.13 Å) and 3 Y (1 at 3.42 and 2 at 3.70 Å)", "Y2": "3 C (1 at 2.37 and 2 at 2.60 Å), 2 Si at 3.09 Å, 3 Al (2 at 3.15 and 1 at 3.17 Å) and 5 Y (1 at 3.42, 2 at 3.47 and 2 at 3.70 Å) [1 more Si at 3.65 Å]", "Al": "1 C at 1.93 Å, 2 Si at 2.42 Å and 6 Y at 3.12 to 3.17 Å", "Si": "2 Al at 2.42 Å (105° apart) and 5 Y (1 at 3.01 and 4 at 3.09 Å) [2 more Y at 3.65 to 3.73 Å]", "C": "1 Al at 1.93 Å and 5 Y (1 at 2.37, 2 at 2.55 and 2 at 2.60 Å) [CAlY₅ octahedron, angles 83 to 98°]"}, "shortest_distances_of_other_pairs_Å": {"Al–Al": 3.84, "Si–Si": 3.84}, "lowest_mixture_of_other_formulas": [{"formula": "YSi", "space_group": "Cmcm", "share_of_atoms": 0.4, "formation_energy_eV_per_atom": -0.9, "structure_is_from": "the Materials Project"}, {"formula": "Y2Al2C3", "space_group": "R-3m", "share_of_atoms": 0.311, "formation_energy_eV_per_atom": -0.486, "structure_is_from": "our own calculations"}, {"formula": "Y3AlC3", "space_group": "Pmma", "share_of_atoms": 0.156, "formation_energy_eV_per_atom": -0.519, "structure_is_from": "the Materials Project"}, {"formula": "YAl2", "space_group": "Fd-3m", "share_of_atoms": 0.133, "formation_energy_eV_per_atom": -0.581, "structure_is_from": "the Materials Project"}], "energy_above_that_mixture_meV_per_atom": 63}, "structure": {"cell": {"a": 6.627, "b": 3.838, "c": 8.088, "beta": 107.53}, "sites": [["Y", "2e", 0.1816, 0.25, 0.3822], ["Y", "2e", 0.2013, 0.25, 0.964], ["Al", "2e", 0.5257, 0.25, 0.7457], ["Si", "2e", 0.7086, 0.25, 0.3043], ["C", "2e", 0.8306, 0.25, 0.8284]], "relaxed_in": "r²SCAN", "before_relaxation": {"source": "a calculated one from the Alexandria database", "space_group": "P2_1/m", "cell": {"a": 6.647, "b": 3.835, "c": 8.061, "beta": 107.18}, "sites": [["Y", "2e", 0.1796, 0.25, 0.3836], ["Y", "2e", 0.202, 0.25, 0.9635], ["Al", "2e", 0.5277, 0.25, 0.745], ["Si", "2e", 0.7093, 0.25, 0.306], ["C", "2e", 0.8322, 0.25, 0.8291]]}}, "notes_on_the_results": {"notes": ["Through its 2 C, Y1 shares an edge with 1 Y, and corners with 6 Y (Y–C–Y 97 to 174°). Through its 3 C, Y2 shares edges with 3 Y, and corners with 6 Y (Y–C–Y 95 to 174°). That count leaves out Al and Si.", "The formation energy is relative to hcp Y (ferromagnetic in r²SCAN, unlike the real metal; the moments lower that metal by about 40 meV per Y atom), fcc Al, diamond Si and graphite.", "No lower state came from starting with parallel or opposed spins."]}, "run_times": {"relaxation_and_ground_state": ["The learned potential PET-MAD, first guess at the structure, which DFT may not use (10 atoms): 17 s on 4 vCPUs (AMD EPYC).", "r²SCAN single point, 3 runs (10 atoms): from 7 s (168 k-points, light settings) to 9 s (180 k-points, light settings) on 4 vCPUs (AMD EPYC), summing to 25 s.", "r²SCAN single point, 9 runs: from 4 s (10 atoms, 168 k-points, spin-polarised, light settings) to 38 s (20 atoms, 90 k-points, spin-polarised, light settings) on 16 vCPUs, summing to 1.7 min.", "r²SCAN relaxation (10 atoms, 200 k-points, 5 steps): 7 s on 16 vCPUs (AMD EPYC).", "r²SCAN single point with band energies (10 atoms, 240 k-points, bands at 324 k-points): 8 s on 16 vCPUs (AMD EPYC).", "Together these used 33 vCPU-minutes."]}}